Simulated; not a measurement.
{"material": "Zn(0001) on Si₃N₄(10−10) (β-silicon nitride structure)", "family": "metal films on covalent crystals", "design": {"metal": "Zn(0001)", "substrate": "Si3N4(10-10)"}, "interface": "Zn(0001) on Si₃N₄(10−10) (β-silicon nitride structure)", "metal_structure": "hcp", "model": "A clean film on a clean face, at 0 K. It is strained to a common cell with at least six of its atoms to a layer, and never to a smaller one or a multiple of that, even where the two lattices match, so it usually meets the face at many different sites. The work of adhesion is the work to part them, or twice the metal's surface energy if that is less. The contact angle follows from it by the Young–Dupré equation.", "method": "r²SCAN+rVV10 with PAW at 450 eV, in the DFT code. The learned potential PET-MAD searched for the face's reconstruction and the film's placing, and DFT relaxed the lowest that it found, with the ceramic's lower half held and the film's outer layers rigid. There is no dipole correction. Each material's crystal and surface energy, and an insulator's band edges, were calculated once beforehand, and aren't among this design's timed runs.", "check_against_measurements": {"summary": "This method failed its check. The work of adhesion was compared with published wetting, mostly read at second hand. Nearly all is of liquid drops, whose works were divided by 0.78, the median ratio of the liquids' measured tensions to the calculated surface energies. On 27 pairs, changes were 0.65 J/m² off, where 0.45 was allowed and predicting none gives 0.61, and the values were 0.7 J/m² too high on average, perhaps because the measured faces were oxidised. Changes of metal on one crystal were 0.44 off, against 0.70, and changes of crystal 0.92, against 0.36. The angle was not scored, and the height and the barrier are unchecked. Only six of the listed crystals were compared, and no film of Sb, Bi or a compound.", "properties": {}}, "known_limit": "The work to part is the strained film's, while the metal's surface energy is the unstrained one. The contact angle, the cap on the work of adhesion and any interface energy therefore mix the two, and may be biased where the strain changes the film's area by over 5%, as it does in this cell. The size of that bias wasn't calculated.", "caution": "Some of these results are doubtful; see the notes after them.", "work_of_adhesion_J_per_m2": 1.15, "work_to_part_J_per_m2": 1.56, "work_to_part_before_sides_relax_J_per_m2": 2.66, "work_to_part_by_PET_MAD_J_per_m2": 0.96, "given_back_as_sides_relax_J_per_m2": {"film": 0.39, "ceramic": 0.71}, "contact_angle_degrees": 0, "metal_surface_energy_J_per_m2": 0.58, "ceramic_surface_energy_mean_of_both_faces_J_per_m2": 2.86, "first_layer_above_highest_ceramic_atom_angstrom": 2.22, "first_layer_to_nearest_ceramic_atom": {"Zn–Si": {"least_angstrom": 2.54, "mean_angstrom": 3.08, "film_atoms": 12, "film_atoms_near_the_least": 5, "near_means_within_angstrom": 0.35}, "Zn–N": {"least_angstrom": 1.94, "mean_angstrom": 2.95, "film_atoms": 12, "film_atoms_near_the_least": 2, "near_means_within_angstrom": 0.35}}, "in_the_top_angstrom_of_a_cell_of_the_bare_face": "3 N and 3 Si", "area_angstrom2": 66.2, "film_principal_strains": [-0.0328, -0.0392], "angle_as_laid_between_film_shortest_in_plane_bond_and_face_shortest_repeat_degrees": 30.2, "k_mesh": [4, 3, 1], "electron_barrier_with_HSE06_edges_eV": 3.85, "ceramic_HSE06_gap_on_its_mesh_eV": 5.77, "barrier_range_over_the_middle_atoms_eV": 0.96, "barrier_definition": "The bulk's HSE06 conduction edge, lined up on the electrostatic potential at the slab's middle atoms, less the slab's r²SCAN+rVV10 Fermi level. The range is the span of those atoms' line-ups. That span is between single sites of a thin, relaxed slab, and isn't the mean's error. In 173 test designs the innermost atoms alone moved the mean by at most about 0.25 eV.", "bulk_HSE06_and_r2SCAN_edges_seconds_on_16_CPUs": 40, "structure_relaxed_by_PET_MAD": {"cell_angstrom": [[-7.595, 0.0, 0.0], [0.0, -8.712, 0.0], [0.0, 0.0, 32.597]], "elements": ["Si", "Si", "Si", "N", "N", "N", "N", "N", "N", "N", "N", "N", "Si", "Si", "Si", "Si", "Si", "Si", "N", "N", "N", "N", "N", "N", "Si", "Si", "Si", "Si", "Si", "Si", "N", "N", "N", "N", "N", "N", "N", "N", "N", "Si", "Si", "Si", "Si", "Si", "Si", "N", "N", "N", "N", "N", "N", "N", "N", "N", "Si", "Si", "Si", "Si", "Si", "Si", "N", "N", "N", "N", "N", "N", "Si", "Si", "Si", "Si", "Si", "Si", "N", "N", "N", "N", "N", "N", "N", "N", "N", "Si", "Si", "Si", "Zn", "Zn", "Zn", "Zn", "Zn", "Zn", "Zn", "Zn", "Zn", "Zn", "Zn", "Zn", "Zn", "Zn", "Zn", "Zn", "Zn", "Zn", "Zn", "Zn", "Zn", "Zn", "Zn", "Zn", "Zn", "Zn", "Zn", "Zn", "Zn", "Zn", "Zn", "Zn", "Zn", "Zn", "Zn", "Zn", "Zn", "Zn", "Zn", "Zn", "Zn", "Zn", "Zn", "Zn", "Zn", "Zn", "Zn", "Zn"], "positions_angstrom": [[-6.897, -5.082, 6.013], [-6.897, -2.178, 6.013], [-6.897, -7.986, 6.013], [-3.353, -3.631, 5.623], [-3.353, -0.727, 5.623], [-3.353, -6.535, 5.623], [-6.223, -3.63, 5.5], [-6.223, -0.726, 5.5], [-6.223, -6.534, 5.5], [-0.947, -5.082, 6.26], [-0.947, -2.178, 6.26], [-0.947, -7.986, 6.26], [-1.952, -3.63, 6.452], [-1.952, -0.726, 6.452], [-1.952, -6.534, 6.452], [-4.714, -3.63, 6.474], [-4.714, -0.726, 6.474], [-4.714, -6.534, 6.474], [-5.263, -5.082, 7.446], [-5.263, -2.178, 7.446], [-5.263, -7.986, 7.446], [-2.349, -3.63, 8.165], [-2.349, -0.726, 8.165], [-2.349, -6.534, 8.165], [-2.426, -5.082, 9.063], [-2.426, -2.178, 9.063], [-2.426, -7.986, 9.063], [-5.419, -5.082, 9.233], [-5.419, -2.178, 9.233], [-5.419, -7.986, 9.233], [-6.279, -3.63, 9.655], [-6.279, -0.726, 9.655], [-6.279, -6.534, 9.655], [-1.037, -5.082, 10.09], [-1.037, -2.178, 10.09], [-1.037, -7.986, 10.09], [-3.875, -5.082, 10.01], [-3.875, -2.178, 10.01], [-3.875, -7.986, 10.01], [-0.212, -3.63, 10.495], [-0.212, -0.726, 10.495], [-0.212, -6.534, 10.495], [-3.644, -5.084, 11.717], [-3.651, -2.174, 11.723], [-3.651, -7.994, 11.723], [-7.566, -3.625, 12.234], [-7.593, -0.725, 12.195], [-7.566, -6.537, 12.234], [-2.828, -3.629, 12.183], [-2.824, -0.728, 12.182], [-2.828, -6.538, 12.183], [-5.171, -5.084, 12.553], [-5.18, -2.175, 12.556], [-5.18, -7.994, 12.556], [-6.014, -3.631, 12.971], [-6.064, -0.728, 12.957], [-6.014, -6.538, 12.971], [-1.418, -3.619, 13.175], [-1.412, -0.729, 13.185], [-1.418, -6.551, 13.175], [-1.432, -5.085, 14.094], [-1.471, -2.178, 14.124], [-1.471, -7.992, 14.123], [-6.124, -3.631, 14.793], [-6.453, -0.728, 14.644], [-6.127, -6.54, 14.793], [-6.691, -5.086, 15.756], [-6.593, -2.1, 15.676], [-6.595, -8.069, 15.677], [-1.908, -5.086, 15.751], [-1.838, -2.167, 15.827], [-1.842, -8.003, 15.825], [-2.847, -3.627, 16.012], [-2.743, -0.73, 16.192], [-2.849, -6.543, 16.01], [-5.162, -5.085, 16.683], [-5.132, -2.125, 16.637], [-5.132, -8.046, 16.64], [-0.496, -5.09, 16.643], [-0.355, -2.24, 16.623], [-0.359, -7.927, 16.621], [-4.528, -3.603, 16.118], [-4.2, -0.732, 17.145], [-4.527, -6.569, 16.124], [-8.771, -13.788, 18.712], [-10.017, -15.885, 19.746], [-8.931, -9.471, 19.892], [-10.073, -11.728, 19.651], [-11.432, -13.826, 19.538], [-12.875, -15.946, 19.621], [-11.427, -9.424, 19.494], [-12.765, -11.598, 19.704], [-14.032, -13.717, 19.611], [-7.719, -16.306, 18.586], [-14.028, -9.452, 19.938], [-7.691, -11.385, 18.583], [-9.069, -12.512, 22.339], [-10.34, -14.67, 22.288], [-9.078, -16.811, 22.381], [-10.348, -10.31, 21.979], [-11.605, -12.506, 22.069], [-12.904, -14.666, 22.241], [-11.615, -16.831, 21.784], [-12.855, -10.307, 22.293], [-14.174, -12.52, 22.236], [-7.874, -14.693, 21.531], [-14.147, -16.8, 22.368], [-7.804, -10.326, 22.148], [-9.068, -13.938, 24.727], [-10.334, -16.116, 24.727], [-9.068, -9.582, 24.727], [-10.334, -11.76, 24.727], [-11.6, -13.938, 24.727], [-12.866, -16.116, 24.727], [-11.6, -9.582, 24.727], [-12.866, -11.76, 24.727], [-14.132, -13.938, 24.727], [-7.802, -16.116, 24.727], [-14.132, -9.582, 24.727], [-7.802, -11.76, 24.727], [-9.068, -12.486, 27.097], [-10.334, -14.664, 27.097], [-9.068, -16.842, 27.097], [-10.334, -10.308, 27.097], [-11.6, -12.486, 27.097], [-12.866, -14.664, 27.097], [-11.6, -16.842, 27.097], [-12.866, -10.308, 27.097], [-14.131, -12.486, 27.097], [-7.802, -14.664, 27.097], [-14.131, -16.842, 27.097], [-7.802, -10.308, 27.097]]}, "structure_relaxed_by_DFT": {"cell_angstrom": [[-7.595, 0.0, 0.0], [0.0, -8.712, 0.0], [0.0, 0.0, 32.597]], "elements": ["Si", "Si", "Si", "N", "N", "N", "N", "N", "N", "N", "N", "N", "Si", "Si", "Si", "Si", "Si", "Si", "N", "N", "N", "N", "N", "N", "Si", "Si", "Si", "Si", "Si", "Si", "N", "N", "N", "N", "N", "N", "N", "N", "N", "Si", "Si", "Si", "Si", "Si", "Si", "N", "N", "N", "N", "N", "N", "N", "N", "N", "Si", "Si", "Si", "Si", "Si", "Si", "N", "N", "N", "N", "N", "N", "Si", "Si", "Si", "Si", "Si", "Si", "N", "N", "N", "N", "N", "N", "N", "N", "N", "Si", "Si", "Si", "Zn", "Zn", "Zn", "Zn", "Zn", "Zn", "Zn", "Zn", "Zn", "Zn", "Zn", "Zn", "Zn", "Zn", "Zn", "Zn", "Zn", "Zn", "Zn", "Zn", "Zn", "Zn", "Zn", "Zn", "Zn", "Zn", "Zn", "Zn", "Zn", "Zn", "Zn", "Zn", "Zn", "Zn", "Zn", "Zn", "Zn", "Zn", "Zn", "Zn", "Zn", "Zn", "Zn", "Zn", "Zn", "Zn", "Zn", "Zn"], "positions_angstrom": [[-6.897, -5.082, 6.013], [-6.897, -2.178, 6.013], [-6.897, -7.986, 6.013], [-3.353, -3.631, 5.623], [-3.353, -0.727, 5.623], [-3.353, -6.535, 5.623], [-6.223, -3.63, 5.5], [-6.223, -0.726, 5.5], [-6.223, -6.534, 5.5], [-0.947, -5.082, 6.26], [-0.947, -2.178, 6.26], [-0.947, -7.986, 6.26], [-1.952, -3.63, 6.452], [-1.952, -0.726, 6.452], [-1.952, -6.534, 6.452], [-4.714, -3.63, 6.474], [-4.714, -0.726, 6.474], [-4.714, -6.534, 6.474], [-5.263, -5.082, 7.446], [-5.263, -2.178, 7.446], [-5.263, -7.986, 7.446], [-2.349, -3.63, 8.165], [-2.349, -0.726, 8.165], [-2.349, -6.534, 8.165], [-2.426, -5.082, 9.063], [-2.426, -2.178, 9.063], [-2.426, -7.986, 9.063], [-5.419, -5.082, 9.233], [-5.419, -2.178, 9.233], [-5.419, -7.986, 9.233], [-6.279, -3.63, 9.655], [-6.279, -0.726, 9.655], [-6.279, -6.534, 9.655], [-1.037, -5.082, 10.09], [-1.037, -2.178, 10.09], [-1.037, -7.986, 10.09], [-3.875, -5.082, 10.01], [-3.875, -2.178, 10.01], [-3.875, -7.986, 10.01], [-0.212, -3.63, 10.495], [-0.212, -0.726, 10.495], [-0.212, -6.534, 10.495], [-3.64, -5.091, 11.731], [-3.64, -2.187, 11.73], [-3.639, -7.996, 11.731], [-7.601, -3.638, 12.212], [-7.6, -0.733, 12.212], [-7.6, -6.542, 12.212], [-2.816, -3.639, 12.201], [-2.815, -0.736, 12.2], [-2.815, -6.543, 12.203], [-5.209, -5.094, 12.434], [-5.208, -2.191, 12.439], [-5.208, -8.003, 12.434], [-6.03, -3.643, 12.913], [-6.03, -0.741, 12.914], [-6.027, -6.549, 12.91], [-1.412, -3.641, 13.231], [-1.412, -0.738, 13.23], [-1.408, -6.544, 13.233], [-1.46, -5.092, 14.182], [-1.456, -2.189, 14.178], [-1.46, -7.999, 14.181], [-6.196, -3.644, 14.626], [-6.2, -0.751, 14.629], [-6.185, -6.556, 14.618], [-6.289, -5.101, 15.577], [-6.281, -2.198, 15.595], [-6.288, -8.009, 15.58], [-1.542, -5.094, 15.93], [-1.55, -2.197, 15.922], [-1.544, -8.007, 15.926], [-2.418, -3.645, 16.37], [-2.414, -0.746, 16.372], [-2.419, -6.552, 16.394], [-4.807, -5.098, 16.513], [-4.81, -2.198, 16.587], [-4.805, -8.009, 16.521], [-0.011, -5.148, 16.62], [-0.018, -2.209, 16.604], [-0.012, -7.975, 16.624], [-3.996, -3.669, 17.007], [-3.996, -0.733, 17.013], [-4.028, -6.551, 16.997], [-8.742, -13.236, 19.48], [-10.047, -15.348, 19.169], [-8.739, -8.75, 19.299], [-9.858, -10.993, 19.703], [-11.296, -13.114, 19.42], [-12.652, -15.359, 19.416], [-11.29, -8.874, 19.484], [-12.647, -11.003, 19.29], [-13.912, -13.192, 19.487], [-7.491, -15.279, 18.067], [-13.906, -8.804, 19.495], [-7.53, -11.034, 18.54], [-8.788, -11.754, 22.058], [-10.064, -13.947, 21.792], [-8.79, -16.102, 21.968], [-10.072, -9.564, 21.944], [-11.342, -11.762, 21.906], [-12.606, -13.934, 21.722], [-11.335, -16.112, 21.834], [-12.609, -9.588, 21.898], [-13.871, -11.748, 22.015], [-7.535, -13.932, 21.928], [-13.88, -16.109, 21.936], [-7.554, -9.584, 21.744], [-8.804, -13.227, 24.35], [-10.07, -15.405, 24.35], [-8.804, -8.871, 24.35], [-10.07, -11.049, 24.35], [-11.336, -13.227, 24.35], [-12.601, -15.405, 24.35], [-11.336, -8.871, 24.35], [-12.601, -11.049, 24.35], [-13.867, -13.227, 24.35], [-7.538, -15.405, 24.35], [-13.867, -8.871, 24.35], [-7.538, -11.049, 24.35], [-8.804, -11.775, 26.721], [-10.07, -13.953, 26.721], [-8.804, -16.131, 26.721], [-10.07, -9.597, 26.721], [-11.336, -11.775, 26.721], [-12.601, -13.953, 26.721], [-11.336, -16.131, 26.721], [-12.601, -9.597, 26.721], [-13.867, -11.775, 26.721], [-7.538, -13.953, 26.721], [-13.867, -16.131, 26.721], [-7.538, -9.597, 26.721]]}, "work_of_adhesion_is_capped": "The calculated work to part is larger than the metal's own work of cohesion, so the work of adhesion is the latter. The work to part is the interface's, and a margin of under about 0.1 J/m² doesn't settle which would break first.", "notes_on_the_results": {"warnings": ["The first layer has been pulled out of shape. For 1 of its 12 Zn, the nearest atom of the film's other layers is 4.09 Å away, against 2.78 Å as it was laid. Parting the film just behind that layer wasn't calculated.", "The ceramic's top, from which the height is taken, is at its highest Si, and 0.29 Å above the bare face's. Of the atoms in its outer 1 Å, 6 of 9 Si have risen by 0.16 to 0.80 Å, 3 of 9 N have risen by 0.40 to 0.43 Å, 3 of 9 Si have sunk by 0.15 to 0.17 Å and 3 of 9 N have sunk by 0.13 to 0.21 Å. The rest have kept their heights within 0.1 Å.", "In every placing that PET-MAD tried, some atom left its layer, so this interface is not abrupt."]}, "run_times": ["search of a film's placings with PET-MAD (132 atoms): 210 s on 16 vCPUs (AMD EPYC).", "r²SCAN+rVV10 relaxation of a slab, 5 runs (48 to 132 atoms): 47 to 3,355 s each on 16 vCPUs (Intel Xeon).", "r²SCAN+rVV10 levels of a slab (132 atoms): 81 s on 16 vCPUs (AMD EPYC)."]}